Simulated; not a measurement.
{"formula": "MgNiAl3", "space_group": "P2_1/m", "property": "plasma frequency and Fermi velocity", "method": {"name": "r²SCAN", "program": "The DFT code and BoltzTraP2 26.3.1", "known_error": "In our tests on 28 metals, its plasma frequencies missed the measured ones by 13% in the median and were mostly too high, most of all in the magnets Fe and FeSn, at 1.7 and 2.6 times the measured."}, "notes": ["BoltzTraP2 interpolated the bands from 2522 irreducible k-points. The sums over the Fermi surface are at 300 K, without spin–orbit coupling. The plasma frequency is Drude's, unscreened. All electrons are taken to have one mean free path λ, which isn't calculated. Correlations that make electrons heavier are left out."], "structure": {"cell": {"a": 6.22, "b": 3.796, "c": 7.162, "beta": 106.49}, "sites": [["Mg", "2e", 0.1863, 0.25, 0.1694], ["Ni", "2e", 0.484, 0.25, 0.7481], ["Al", "2e", 0.0899, 0.25, 0.6465], ["Al", "2e", 0.6433, 0.25, 0.4747], ["Al", "2e", 0.6545, 0.25, 0.096]], "relaxed_in": "r²SCAN", "starting_structure": "a calculated one from the Alexandria database"}, "values": {"plasma_frequency_eV": 5.81, "rms_fermi_velocity_1e5_m_per_s": 7.91, "resistivity_times_mean_free_path_1e-16_ohm_m2": 12.2, "lowest_plasma_frequency_eV": 4.78, "highest_plasma_frequency_eV": 6.6, "resistivity_times_mean_free_path_along_best_axis_1e-16_ohm_m2": 9.52, "resistivity_times_mean_free_path_along_worst_axis_1e-16_ohm_m2": 16.3}, "ground_state": {"method": "r²SCAN", "program": "dft", "energy_above_hull_meV_per_atom": 38, "magnetic_order": "none"}, "notes_on_the_results": {"notes": ["The plasma frequency is 6.60 eV along b, 5.92 at 6° from c and 4.78 at 6° from the normal to the bc plane, with a root mean square of 5.81. On their own k-mesh, these sums have 0.34 states per eV and atom at the Fermi level.", "The resistivity times λ is 9.52 × 10⁻¹⁶ Ω m² along b, 12.7 at 6° from c and 16.3 at 6° from the normal to the bc plane, with a harmonic mean of 12.2."]}, "run_times": {"this_property": ["r²SCAN single point with band energies, 8 runs (10 atoms, 280 k-points): from 7 s (bands at 140 k-points) to 18 s (bands at 1,261 k-points) on 16 vCPUs (AMD EPYC), summing to 91 s.", "BoltzTraP2, band interpolation and Boltzmann transport, 4 runs (10 atoms, 7 bands): from 14 s (140 irreducible k-points) to 49 s (2,522 irreducible k-points) on 4 vCPUs (AMD EPYC), summing to 95 s.", "Together these used 31 vCPU-minutes."]}}